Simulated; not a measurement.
{"formula": "MgAu5Zn", "space_group": "P4/mmm", "property": "plasma frequency and Fermi velocity", "method": {"name": "r²SCAN", "program": "The DFT code and BoltzTraP2 26.3.1", "known_error": "In our tests on 28 metals, its plasma frequencies missed the measured ones by 13% in the median and were mostly too high, most of all in the magnets Fe and FeSn, at 1.7 and 2.6 times the measured."}, "notes": ["BoltzTraP2 interpolated the bands from 2601 irreducible k-points. The sums over the Fermi surface are at 300 K, without spin–orbit coupling. The plasma frequency is Drude's, unscreened. All electrons are taken to have one mean free path λ, which isn't calculated. Correlations that make electrons heavier are left out."], "structure": {"cell": {"a": 4.097, "c": 7.422}, "sites": [["Mg", "1a", 0, 0, 0], ["Au", "1c", 0.5, 0.5, 0], ["Au", "4i", 0, 0.5, 0.2786], ["Zn", "1b", 0, 0, 0.5]], "relaxed_in": "r²SCAN", "starting_structure": "a calculated one from the Alexandria database"}, "values": {"plasma_frequency_eV": 7.66, "rms_fermi_velocity_1e5_m_per_s": 11.4, "resistivity_times_mean_free_path_1e-16_ohm_m2": 9.98, "lowest_plasma_frequency_eV": 7.14, "highest_plasma_frequency_eV": 7.9, "resistivity_times_mean_free_path_along_best_axis_1e-16_ohm_m2": 9.26, "resistivity_times_mean_free_path_along_worst_axis_1e-16_ohm_m2": 11.8}, "ground_state": {"method": "r²SCAN", "program": "dft", "energy_above_hull_meV_per_atom": 58, "magnetic_order": "none"}, "notes_on_the_results": {"notes": ["The plasma frequency is 7.90 eV in the ab plane and 7.14 along c, with a root mean square of 7.66. On their own k-mesh, these sums have 0.31 states per eV and atom at the Fermi level.", "The resistivity times λ is 9.26 × 10⁻¹⁶ Ω m² in the ab plane and 11.8 along c, with a harmonic mean of 9.98."]}, "run_times": {"this_property": ["r²SCAN single point with band energies, 2 runs (7 atoms, 384 k-points): 14 s (bands at 72 k-points) and 16 s (bands at 160 k-points) on 4 vCPUs (Intel Xeon).", "r²SCAN single point with band energies, 8 runs (7 atoms, 384 k-points): from 15 s (bands at 999 k-points) to 40 s (bands at 1,301 k-points) on 16 vCPUs (Intel Xeon), summing to 2.7 min.", "BoltzTraP2, band interpolation and Boltzmann transport, 5 runs (7 atoms, 6 bands): from 14 s (72 irreducible k-points) to 63 s (2,601 irreducible k-points) on 4 vCPUs (Intel Xeon), summing to 2.4 min.", "Together these used 54 vCPU-minutes."]}}